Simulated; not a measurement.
{"formula": "Ni5Pt2", "space_group": "C2/c", "property": "Bader charges", "method": {"name": "r²SCAN, with Bader's analysis of the density", "program": "our DFT code", "known_error": "In our tests on over 100 crystals, our DFT code's and VASP's mean charges of an element differed by 0.01 e in the median, and by about 0.3 e at most, in perchlorates, where our DFT code's match a calculation with all the electrons."}, "notes": ["Sites are numbered by element in the order of the structure's list, and are given only where an element's atoms differ by 0.05 e or more.", "A Bader charge is not an oxidation state: in a salt it's usually smaller, and in an alloy it also counts how the atoms share the space.", "Our own script averages the atoms' charges, and gives any maximum of the density on a bond between two like atoms of a non-metal or metalloid to those atoms.", "Electrons between the atoms, as in an electride, count as an atom's unless the density has a maximum there.", "The values leave out spin–orbit coupling.", "The remaining notes are on the crystal's structure and ground state.", "r²SCAN can give a metal moments that are too large, or that the real one lacks, and can choose the wrong order."], "values": {"mean_charges_e": {"Ni": 0.23, "Pt": -0.57}, "charges_of_unlike_sites_e": {"Ni1": 0.31, "Ni2": 0.22, "Ni3": 0.19}, "mean_basin_volumes_Å3": {"Ni": 10.4, "Pt": 16.5}}, "structure": {"cell": {"a": 11.55, "b": 4.4, "c": 6.69, "beta": 92.36}, "sites": [["Ni", "4e", 0, 0.1723, 0.25], ["Ni", "8f", 0.1496, 0.169, 0.9605], ["Ni", "8f", 0.2156, 0.3291, 0.315], ["Pt", "8f", 0.0779, 0.3231, 0.6042]], "relaxed_in": "r²SCAN", "starting_structure": "a calculated one from the Alexandria database"}, "ground_state": {"method": "r²SCAN", "program": "our DFT code", "energy_above_hull_meV_per_atom": 54, "magnetic_order": "ferromagnetic"}, "notes_on_the_results": {"notes": ["The remaining notes are on the crystal's structure and ground state.", "Another structure of this formula, one from Alexandria in space group C2/m, lies 37 meV per atom below the crystal."]}, "run_times": {"this_property": ["Our DFT code, r²SCAN single point with Bader charges (14 atoms, 576 k-points, spin-polarised): 2.1 min on 16 vCPUs (AMD EPYC)."]}}